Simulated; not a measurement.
{"formula": "MnNi7As2Te2", "space_group": "I4/mmm", "property": "Bader charges", "method": {"name": "r²SCAN, with Bader's analysis of the density", "program": "our DFT code", "known_error": "In our tests on over 100 crystals, our DFT code's and VASP's mean charges of an element differed by 0.01 e in the median, and by about 0.3 e at most, in perchlorates, where our DFT code's match a calculation with all the electrons."}, "notes": ["Sites are numbered by element in the order of the structure's list, and are given only where an element's atoms differ by 0.05 e or more.", "A Bader charge is not an oxidation state: in a salt it's usually smaller, and in an alloy it also counts how the atoms share the space.", "Our own script averages the atoms' charges, and gives any maximum of the density on a bond between two like atoms of a non-metal or metalloid to those atoms.", "Electrons between the atoms, as in an electride, count as an atom's unless the density has a maximum there.", "The values leave out spin–orbit coupling.", "The remaining notes are on the crystal's structure and ground state.", "r²SCAN can give a metal moments that are too large, or that the real one lacks, and can choose the wrong order."], "structure": {"cell": {"a": 3.65, "c": 27.556}, "sites": [["Mn", "2a", 0, 0, 0], ["Ni", "2b", 0, 0, 0.5], ["Ni", "4e", 0, 0, 0.3009], ["Ni", "8g", 0, 0.5, 0.0635], ["As", "4e", 0, 0, 0.3855], ["Te", "4e", 0, 0, 0.2073]], "relaxed_in": "r²SCAN", "starting_structure": "a calculated one from the Alexandria database"}, "values": {"mean_charges_e": {"Mn": 0.7, "Ni": -0.06, "As": -0.13, "Te": -0.01}, "charges_of_unlike_sites_e": {"Ni1": -0.23, "Ni2": 0.08, "Ni3": -0.09}, "mean_basin_volumes_Å3": {"Mn": 10.5, "Ni": 12.3, "As": 19.6, "Te": 24.1}}, "ground_state": {"method": "r²SCAN", "program": "our DFT code", "energy_above_hull_meV_per_atom": 81, "magnetic_order": "ferromagnetic"}, "run_times": {"this_property": ["Our DFT code, r²SCAN single point with Bader charges (12 atoms, 484 k-points, spin-polarised): 70 s on 16 vCPUs (Intel Xeon)."]}}